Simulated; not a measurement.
{"formula": "BaAuSF", "space_group": "Cmme", "property": "point defect", "of": {"defect": "S vacancy"}, "method": {"name": "r²SCAN supercell at one k-point, searched from several starting structures in PBEsol, corrected for its size, and set against HSE06's band edges", "program": "VASP 6.6.1, with our DFT code for the band edges and the permittivity, and pydefect 0.10.1 for the correction", "known_error": "Seven anion vacancies' levels were 0.6 eV from measured ones on average; formation energies were 0.5 eV off for Schottky and Frenkel pairs, nearly all in halides, and a like calculation of neutral oxygen vacancies was 0.8 eV off."}, "notes": ["Charges from +2 to −2 were calculated, in a supercell of 48 atoms whose images lie 9.9 Å apart. There, at one mean-value k-point, away from Γ, VASP relaxed eleven defect structures with PBEsol, and then, with r²SCAN, the best at each charge that the defect held. A relaxation stops, often at its first step in the second functional, once it is predicted to gain under 4 meV more in the first or 8 meV in the second, and that gain is counted. One that runs out of steps may have up to 50 meV left. The size correction (after Kumagai and Oba) uses a static permittivity of 10.0 to 11.9 by axis.", "F₂ is taken as no richer than at 1000 K and 1 bar, and all else is at 0 K.", "The remaining notes are on the crystal's structure and ground state.", "In our tests on compounds of Rh, Ir, Pd, Pt or Au with oxygen or a halogen, the gap in r²SCAN was typically 30 to 50% narrower than HSE06's, which may itself be too wide.", "With spin–orbit coupling a gap in r²SCAN is usually too narrow, so it needn't be nearer the real one than the gap without."], "structure": {"cell": {"a": 6.247, "b": 6.217, "c": 9.185}, "sites": [["Ba", "4g", 0, 0.25, 0.3389], ["Au", "4e", 0.25, 0.25, 0], ["S", "4g", 0, 0.25, 0.8078], ["F", "4b", 0.25, 0, 0.5]], "relaxed_in": "r²SCAN", "starting_structure": "a guess, made by putting other elements into another crystal's structure, and relaxing or resizing it with learned potentials"}, "values": {"host_band_gap_eV": 2.36, "stable_charges": [0, -2], "transition_levels": [{"charges": "0/-2", "above_valence_band_eV": 1.8, "below_conduction_band_eV": 0.56}], "formation_energy_with_fermi_level_at_valence_band_top_eV": {"+2": 2.19, "+1": 1.72, "0": 1.71, "-1": 3.64, "-2": 5.31}, "formation_energy_with_fermi_level_in_mid_gap_eV": 1.71, "growth_for_these_energies": {"favours_the_defect": "most", "chemical_potentials_from_elements_at_0_K_eV": {"S": -0.83}, "in_equilibrium_with": ["elemental Au", "solid BaF₂ from the Materials Project", "solid BaS from the Materials Project"]}, "opposite_growth": {"chemical_potentials_from_elements_at_0_K_eV": {"S": 0.0}, "in_equilibrium_with": ["elemental S"], "adds_to_formation_energy_eV": 0.83}, "capture_of_a_carrier": {"charge_before": -2, "captures": "hole", "zero_phonon_line_eV": 1.67, "relaxation_energy_eV": 0.33, "mean_phonon_energy_meV": 18, "huang_rhys_factor": 18.2, "classical_barrier_to_nonradiative_capture_eV": 1.38, "emission_peak_if_radiative_eV": 1.34, "emission_width_at_300_K_eV": 0.31}}, "ground_state": {"method": "r²SCAN", "program": "our DFT code", "energy_above_hull_meV_per_atom": 0, "magnetic_order": "none"}, "notes_on_the_results": {"notes": ["Aligned by the mean electrostatic potential, HSE06's valence-band top lies 0.37 eV below r²SCAN's, and its conduction-band bottom 0.08 eV above r²SCAN's, whose gap is 1.91 eV with the supercell's settings. These values leave out spin–orbit coupling, which narrows the ground state's gap by 0.19 eV. Unless it is said below, a deep level stays put while those edges move, so its depth changes by that edge's shift.", "The level (0/−2) takes more than one electron at once (negative U), and there the charge −1 lies 0.13 eV higher. No positive state was found to be stable in the gap (though the crossing (+1/0) lies only 0.01 eV inside the valence band).", "At a charge of 0, its 2 nearest Au (at first 2.36 Å away) move about 0.25 Å inwards. At a charge of −2, its 2 nearest Au (at first 2.36 Å away) move about 0.6 Å inwards.", "At a charge of −2 the defect can capture a hole from the valence-band top, which frees 1.67 eV. The atoms then move, by 6.6 amu^½ Å in mass-weighted distance, and give 0.33 eV to phonons, so the emission peaks at 1.34 eV. Of that relaxation, 0.09 eV is the correction for the cell's size, mostly for the ions' polarisation beyond it. The motion and its forces are only those within the cell. By the forces that set off that motion, the phonons' mean energy is 18 meV, and so the Huang–Rhys factor is 18. That makes the band 0.18 eV wide at half its height in the cold, and 0.31 eV at 300 K. The two states' parabolas cross 1.4 eV up, which is the classical barrier to capture without light. Any error in HSE06's gap passes into these energies. This capture is at the level (−1/−2), 1.67 eV above the valence-band top and 0.69 eV below the conduction-band bottom. That isn't among the levels above, since the state at a charge of −1 misses being stable by 0.13 eV where it comes nearest. In that state, with one unpaired electron and 50% of the atoms' spin on two Au, its 2 nearest Au (at first 2.36 Å away) move by 0.3 to 0.6 Å inwards. Stiff modes rule the phonons' mean energy, so the Huang–Rhys factor is a lower bound. In our tests in GaN, this method's emission peaks were 0.15 to 0.9 eV too low."]}, "run_times": {"this_property": ["Our DFT code, HSE06 single point with band energies (8 atoms, 75 k-points, bands at 2 k-points): 29 s on 16 vCPUs (AMD EPYC).", "Our DFT code, r²SCAN single point with band energies (8 atoms, 128 k-points, bands at 4 k-points): 15 s on 4 vCPUs (Intel Xeon).", "Our DFT code, r²SCAN DFPT Γ-point phonons, permittivity and Born charges with their ground state (8 atoms, 72 k-points, further k-points of its own for the field's response): 55 s on 16 vCPUs (AMD EPYC).", "pydefect, finite-size charge corrections, 15 runs: 2 to 4 s each on 4 vCPUs, summing to 33 s.", "Its runs, timed or not, include those on the perfect crystal, and any on an element, but not those behind its hull of competing phases."]}}